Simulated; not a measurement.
{"formula": "GdPdBi", "space_group": "F-43m", "property": "relaxed structure and ground state", "method": {"name": "PBE+D3", "program": "dft", "in_general": "The crystal is relaxed with density functional theory in a plane-wave PAW code, using PBE+D3, with spin. That is PBE, a GGA functional, with the D3(BJ) correction for dispersion forces. DFT starts from a learned potential's guess (PET-MAD or PET-OMat) where that lies near the starting structure, and from the starting structure too where the guess goes far. A few collinear magnetic orders are tried wherever a moment survives, and the relaxation keeps the starting symmetry unless such an order lowers it. All this is at 0 K, for perfectly ordered crystals, without zero-point energy, spin–orbit coupling or a Hubbard U.", "caveats": ["Spin–orbit coupling, which is left out, may narrow or close this gap. In our tests on 266 insulators with bismuth, pooled over methods from PBE and r²SCAN to hybrids and G₀W₀, it took 0.45 eV off the gap in the median, and up to 1.7."]}, "values": {"volume_Å3_per_atom": 24.84, "density_g_per_cm3": 10.53, "formation_energy_eV_per_atom": -0.941, "band_gap_eV": 0.1, "least_direct_gap_eV": 0.1, "magnetic_order": "antiferromagnetic", "net_spin_moment_μB_per_formula_unit": 0.0, "largest_atomic_spin_moment_μB": 6.96}, "structure": {"cell": {"a": 6.68}, "sites": [["Gd", "4a", 0, 0, 0], ["Pd", "4c", 0.25, 0.25, 0.25], ["Bi", "4b", 0.5, 0.5, 0.5]], "relaxed_in": "PBE+D3", "starting_structure": "a calculated one from the Materials Project", "before_relaxation": {"space_group": "F-43m", "cell": {"a": 6.736}, "sites": [["Gd", "4a", 0, 0, 0], ["Pd", "4c", 0.25, 0.25, 0.25], ["Bi", "4b", 0.5, 0.5, 0.5]]}}, "notes_on_the_results": {"notes": ["Relaxed GdPdBi: space group F-43m, 3 atoms in the primitive cell, 24.84 Å³ per atom, 10.53 g/cm³", "Neighbours: Gd has 4 Pd at 2.89 Å and 6 Bi at 3.34 Å. Pd has 4 Gd at 2.89 Å and 4 Bi at 2.89 Å. Bi has 4 Pd at 2.89 Å and 6 Gd at 3.34 Å.", "Formation energy: −0.941 eV per atom, from hcp Gd (space group P6_3/mmc, antiferromagnetic in PBE+D3, unlike the real metal), fcc Pd (space group Fm-3m) and rhombohedral Bi (space group R-3m).", "Magnetism: antiferromagnetic, with no net moment. Spins are opposed in half of the Gd–Gd pairs at 4.72 Å and in all at 6.68 Å. The spins form alternating (111) layers, 3.9 Å apart. The moments within atomic spheres, whose radii are about 0.4 of each atom's shortest bond and so grow with it, are Gd ±6.96 μB.", "This is the lowest state found from four collinear starts. On the structure relaxed from parallel spins, rougher runs with fewer k-points give the states these energies in meV per Gd, by the share of Gd–Gd pairs that are opposed: this order (half at 4.72 Å and all at 6.68 Å), −3.6; 2/3 at 4.72 Å and 1/3 at 6.68 Å, −1.2; 2/3 at 4.72 Å and none at 6.68 Å, 0.0; parallel, 0. With the full k-points, and relaxed only where that promised a gain, this state lies 3.7 meV per Gd below parallel spins. This order promised next to none, so its structure is the one to which the parallel start relaxed.", "Band gap (PBE+D3): 0.10 eV, direct. That is in the zone of the magnetic cell, which is twice as large as the crystal's primitive cell and folds its bands. Spin–orbit coupling, which is left out, may narrow or close this gap. In our tests on 266 insulators with bismuth, pooled over methods from PBE and r²SCAN to hybrids and G₀W₀, it took 0.45 eV off the gap in the median, and up to 1.7."]}, "run_times": {"this_calculation": ["PBE+D3 single point, 7 runs (spin-polarised): from 3 s (3 atoms, 5×5×5 k-mesh) to 23 s (6 atoms, 1,372 k-points) on 4 vCPUs (AMD EPYC), summing to 60 s.", "PBE+D3 relaxation, 2 runs (3 atoms, spin-polarised): 5 s (8×8×8 k-mesh, 4 steps) and 29 s (14×14×14 k-mesh, 3 steps) on 4 vCPUs (AMD EPYC).", "PBE+D3 single point with band energies (6 atoms, 1,372 k-points, bands at 98 k-points, spin-polarised): 20 s on 16 vCPUs (AMD EPYC).", "PBE+D3 single point with band energies, 2 runs (6 atoms, 1,372 k-points, bands at 3 k-points, spin-polarised): 19 to 20 s each on 4 vCPUs (AMD EPYC).", "s-dftd3, D3 dispersion energies at several volumes (3 atoms): 1 s on 4 vCPUs (AMD EPYC).", "Together these used 14 vCPU-minutes."]}}